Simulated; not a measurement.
{"film": "amorphous In–Zn oxide (In:Zn = 5:1)", "defect": "a proton", "series": "Protons in whole cells of amorphous In–Ga–Zn oxides, from film to film", "method": "Plane-wave PAW DFT in our DFT code, at the one k-point (¼, ¼, ¼) and at the film's own fixed lattice. r²SCAN found the structures, with the middle of a smooth cutoff at 330 eV in the searches and then at 540 eV. HSE06, DD-PBE0 and HISS are single points at those structures, at 510 eV. DD-PBE0 has 1/ε∞ = 0.244 of exact exchange, by the film's calculated ε∞, and HISS is a double range-separated hybrid. An even number of electrons was relaxed without spin, and then tested for a lower magnetic state in r²SCAN, but not in the hybrids. \"HSE06, relaxed\" has each structure converged again in HSE06. The search alone was at the k-point (½, ½, ½). A site is named by the metals about its O in the perfect film. The proton was relaxed from three starts on every O, and from more on the lower ones, with no anneal of the film. The hydride was relaxed in holes throughout the cell, and again about the lowest. A minimum or a hop wasn't kept if its atoms that move over 0.5 Å are 20 or more, and form a chain across the cell, and so join their own images. A glass can relax for good when it's disturbed. So at low or limiting minima the defect was undone and the film relaxed, and any gain of over 0.05 eV was added back there, and at each minimum that is nearer to that film than to the first. That test can miss a gain, so a low site may still owe some of its depth to one. It can also find a gain that a form hadn't taken, which puts that form too high. At −1, H was also searched throughout the cell as a hydroxyl beside two electrons that metals trap, mostly by drawing two metals together as the O between them made way. That search was at (¼, ¼, ¼), and passed over any form whose undoing left the glass itself lower. Each such form has its own correction for images. It had no hops, so how fast it arises is unknown. Hops between those minima were then tried in rounds, the likeliest to carry the flow first, by nudged elastic bands or from guessed saddles, and each saddle was converged and relaxed down both sides. It gets the lesser of their gains, and lies no lower than either. A converged elastic band also joins its own ends, at its top, and a low one that failed to was run longer, with twice the images. A band can step over a narrow saddle or a gain, or pass through a minimum or a hop that spans the cell, and so may join its ends too low. The search paired only minima whose O lie within 3.5 Å in the perfect film, and tried at most two hops between two O. But the film can shift two O together, so a last stage also allowed pairs whose O lie further apart, and any hop that was guessed to be low. It tried those that were likely to lower the way across, in up to six rounds. The long-range barrier is the top of the lowest way that was found from a site to its own periodic image, over the cell's lowest site, without the zero-point energy. The diffusivity D is that of one defect in equilibrium on the whole periodic network, as the mean of three axes. The search aims at the lowest way in any direction, so D is often that of one channel, which repeats from cell to cell. Rates are from harmonic transition-state theory with quantum modes and no thermal expansion, times Skodje and Truhlar's tunnelling factor for a parabolic barrier. A prefactor is one saddle's rate divided by exp(−barrier/kT), so it includes the zero-point energy, which the barrier leaves out. Every method's rate has r²SCAN's prefactor, in which any other mode within 15 cm⁻¹ of zero counts as 15. The modes are the whole cell's, at the search's settings. A site's share of the time includes its vibrations' free energy, and a rate from the lowest site counts only for that site's share. Only the sites and saddles that matter most were converged at 540 eV, and have their own hybrids and modes. The rest keep the search's energies, moved as those moved on average, though a hybrid can reorder them by a few tenths of an eV. A linear fit of ours, of the hybrids' energies to interatomic distances, then picked any further minima of charge +1 that a hybrid might put under the lowest, and up to three of those were converged too. One was passed over if it lay in another relaxed film, or if its own or a neighbour's undoing showed a gain in r²SCAN, or by that fit one of over half its depth in a hybrid. No value is the fit's. It also picked saddles to converge, where their assumed heights made a hybrid's way across seem too low or too high. A step's free energy is never taken as lower than that of either end. Where unconverged minima more than halved D in that way, the weightiest were converged too. A missed hop would make D too low, and a missed deeper site too high. A real film also has rarer and deeper sites than one cell, and other defects that trap, so fewer defects should move more slowly there. A formation energy has the Fermi level at the same method's conduction edge, with the atoms at rest, counts O from ½O₂ and H from ½H₂, and has Kumagai and Oba's correction for a charge's images, as the mean over the cell's converged structures at that charge. The level is the Fermi level at which the lowest forms that were found at the two charges tie, wherever they lie in the cell. It's counted from that edge, so one in the gap is negative. D at the edge is for the Fermi level at the conduction edge, if the proton freely becomes the cell's lowest hydride or, where that was searched, its lowest hydroxyl beside two trapped electrons, which are assumed not to move. It counts H's own three modes in each. A hydride can in fact hop, which may raise it by several decades where the (+1/−1) level is in the gap, while a lower form at −1 would lower it. In, Ga and Zn count as bonded to O within 2.65, 2.35 and 2.5 Å, and to H within 2.45, 2.2 and 2.25. A bond to O is broken or made if it passes that by 0.15 Å on both sides.", "film's_making": "The film is modelled by 7 cubic, periodic and stoichiometric cells of 174 atoms, with no surface and no hydrogen of their own. A learned potential cooled each from a melt, at 30 K/ps from 1,900 to 700 K, at no pressure. Most compositions were cooled more slowly, but those like this one then tend to crystallise. 1 more of this film's cells was dropped for beginning to crystallise. r²SCAN relaxed the cells to zero pressure, though a cube keeps a shear stress of about 1 GPa, and aged them: it put a vacancy (neutral, and +2) or a proton at each O, or a hydride beside each metal atom, relaxed, undid that and relaxed again, and kept any form that was over 0.04 eV lower with no O–O or metal–metal bond. A wider search can still find lower ones. A sputtered or ALD film isn't made so, and its structure may differ.", "known_errors": "In six cells of different compositions, r²SCAN's search went on with more starts at every O and about 70% more hops, but within its limits on which minima it pairs. That moved the barrier by at most 0.04 eV (3%), and D at 300 °C by at most 0.4 of a decade. An anneal by a learned potential, of 32 ps at up to 900 K, then led to a deeper site in two, by 0.12 and 0.18 eV (9 and 15% of the barrier, and about a decade in D), or in all six, by up to 0.5, if changes that span the cell count. In 14 cells the lowest site and the two weightiest saddles were converged again in a cell eight times as large, in r²SCAN at the lower cutoff and with no new search. The heights of 27 saddles moved by 0.12 eV (root mean square; 9% of the mean barrier), and by up to 0.3, while 1 didn't converge. None of those cells was of lowered density. Some of a site's depth in a hybrid may be a gain of the film's that r²SCAN lacks. The remaining tests were of single hops in such films. At the full cutoff and with opposite finite differences, 12 hops' r²SCAN prefactors moved by 0.08 of a decade (root mean square; 20%), but the harmonic approximation itself wasn't tested. At the same structures, 31 r²SCAN barriers differed in VASP by 0.05 eV (root mean square; 6%). Against the RPA at the same structures, 36 barriers of defects with H were on average 12% lower in r²SCAN, and 7 to 8% in HSE06 and DD-PBE0, while HISS's scattered by 12%. For 24 of bare vacancies, the root mean square difference was 5% in HSE06 and DD-PBE0, 10% in r²SCAN and 14% in HISS.", "lab_check": "For H⁺ in crystalline In₂O₃, HSE06's diffusivity at 450 °C was 6 times the measured one, within our bar of 30 times, but its activation energy was 44% (0.21 eV) too high, which misses our bar of 25%. In amorphous InGaZnO₄, HSE06's diffusivity (a geometric mean of eight cells) was off from four measured ones by a factor of 12 (from the logarithms' root mean square), within the bar of 30, being about 12 times too low at 100 °C and 19 times too high at 400. Its activation energy was 54% (0.44 eV) over the slope through those four, which misses the bar of 25%, and the other methods' were 46 to 68% over. The search was widened after the first comparison, in which HSE06 had a factor of 14 and 61%. The four are from one study, by way of a later paper's figure, of films rich in H whose ratio we took to be 1:1:1, and don't lie on one line: deuterium's slope up to 200 °C is 0.89 eV, and H's from 300 °C is 1.29. In crystalline ZnO, where we set no bar as measured slopes disagree, HSE06's diffusivity at 300 °C was about 85 times two measured ones, which traps may lower. Models of films' anneals and transistors' drift that were built on like calculations have missed their tests against measurements.", "cell": {"name": "cell 7", "atoms": "In60 Zn12 O102", "side_Å": 13.26, "film's_density_g/cm³": 6.63, "defects_per_cm³": "4e+20"}, "search": "456 relaxations and 479 tried hops (29 of them in the last stage) gave 424 minima and 375 saddles that were kept. Of those, 6 sites and 22 tops were converged at 540 eV and kept, which in r²SCAN at 300 °C have 93% of the defect's time and 65% of the resistance. The main ones are given.", "lowest_sites": [{"site": "O 113 (In3Zn)", "hydrogen": [{"nearest_O_Å": 0.995, "next_O_Å": 1.71, "between_those_O_Å": 2.68, "nearest_O's_metals": "In at 2.11 Å (6 O), In at 2.15 Å (5 O)", "Bader_charge_e": 0.61}], "film's_change": {"furthest_move": "O by 1.08 Å", "move_over_0.5_Å": "1 O and 1 Zn", "bonds_broken": "1 In–O and 1 Zn–O", "bonds_made": "1 Zn–O"}, "over_the_lowest_eV": {"r²SCAN": 0.0, "HSE06": 0.0, "DD-PBE0": 0.0, "HISS": 0.0, "HSE06, relaxed": 0.0}, "share_of_the_defect's_time_in_r²SCAN": {"100 °C": "1%", "400 °C": "1%"}}, {"site": "O 172 (In3)", "hydrogen": [{"nearest_O_Å": 0.995, "next_O_Å": 1.72, "between_those_O_Å": 2.71, "nearest_O's_metals": "In at 2.29 Å (6 O), In at 2.30 Å (6 O), In at 2.30 Å (5 O)", "Bader_charge_e": 0.6}], "film's_change": {"furthest_move": "O by 0.86 Å", "move_over_0.5_Å": "1 O", "bonds_broken": "1 Zn–O", "bonds_made": "1 In–O and 1 Zn–O"}, "over_the_lowest_eV": {"r²SCAN": 0.01, "HSE06": 0.17, "DD-PBE0": 0.16, "HISS": 0.43, "HSE06, relaxed": 0.15}, "share_of_the_defect's_time_in_r²SCAN": {"100 °C": "92%", "400 °C": "77%"}}], "lowest_way_across_in_r²SCAN": {"steps": 18, "sites": "O 113 (In3Zn), O 139 (In3Zn), O 81 (In3Zn), O 167 (In3Zn), O 164 (In3), O 128 (In3Zn), O 149 (In2Zn2), O 144 (In2Zn2), O 113 (In3Zn)"}, "limiting_steps": [{"step": "the proton moves to another O, with its O–H bond whole at the top", "top": "a saddle", "sites": ["In3", "In3Zn"], "H_moves_Å": 1.79, "film's_change": {"furthest_move": "O by 0.62 Å", "move_over_0.5_Å": "1 O", "bonds_broken": "1 In–O"}, "hydrogen": [{"nearest_O_Å": 0.999, "next_O_Å": 1.67, "between_those_O_Å": 2.5, "nearest_O's_metals": "In at 2.14 Å (6 O), Zn at 2.19 Å (5 O), In at 2.24 Å (6 O), In at 2.56 Å (5 O)", "Bader_charge_e": 0.6}], "atoms_within_3.5_Å_of_the_moving_H_xyz": "H 0.00 0.00 0.00; O -0.40 -0.89 0.19; O 1.45 0.78 0.30; Zn 0.22 -0.97 -1.90; In 0.69 -0.28 2.06; O -1.04 0.84 2.51; In -2.39 -1.65 0.02; In 0.95 2.76 -0.02; O -1.17 2.75 -0.12; O 2.23 -0.82 -1.91; O 2.02 -1.94 1.28; O -1.74 -1.64 -1.98; In 3.18 -0.38 -0.01; In 0.61 -3.24 0.27; O 0.12 0.47 -3.32; O -3.42 0.37 -0.06", "imaginary_wavenumber_cm⁻¹": 138, "over_the_lowest_site_eV": {"r²SCAN": 1.12, "HSE06": 1.21, "DD-PBE0": 1.21, "HISS": 1.33, "HSE06, relaxed": 1.21}, "prefactor_from_r²SCAN's_lowest_site_THz": {"100 °C": 96.0, "200 °C": 79.0, "300 °C": 71.0, "400 °C": 66.0}, "share_of_the_network's_resistance_in_r²SCAN": {"100 °C": "14%", "400 °C": "9%"}}, {"step": "the proton turns on its O", "top": "a saddle", "sites": ["In3"], "H_moves_Å": 2.0, "film's_change": {"furthest_move": "O by 0.98 Å", "move_over_0.5_Å": "1 O and 1 In", "bonds_broken": "2 In–O", "bonds_made": "2 In–O"}, "hydrogen": [{"nearest_O_Å": 0.983, "next_O_Å": 1.78, "between_those_O_Å": 2.63, "nearest_O's_metals": "In at 2.16 Å (5 O), In at 2.24 Å (6 O), In at 2.51 Å (5 O)", "Bader_charge_e": 0.56}], "atoms_within_3.5_Å_of_the_moving_H_xyz": "H 0.00 0.00 0.00; O -0.26 0.27 0.91; O -0.20 -1.33 -1.17; In -1.47 -1.51 0.67; In 2.17 0.87 0.65; In 0.13 0.55 -2.46; O 1.93 0.89 -1.42; In -1.15 2.29 0.52; O 2.36 -1.21 0.85; O -0.54 2.37 -1.50; O 0.90 2.68 0.73; In 1.34 -2.67 -0.33; O -0.35 -3.22 0.83; O -2.23 0.16 -2.55; O -3.07 1.49 0.38", "imaginary_wavenumber_cm⁻¹": 48, "over_the_lowest_site_eV": {"r²SCAN": 1.08, "HSE06": 1.2, "DD-PBE0": 1.2, "HISS": 1.42}, "prefactor_from_r²SCAN's_lowest_site_THz": {"100 °C": 84.0, "200 °C": 75.0, "300 °C": 71.0, "400 °C": 69.0}, "share_of_the_network's_resistance_in_r²SCAN": {"100 °C": "14%", "400 °C": "6%"}, "notes": ["Here, a run in relaxed HSE06 failed."]}, {"step": "the proton moves to another O", "top": "a saddle", "sites": ["In3Zn", "In3"], "H_moves_Å": 3.89, "film's_change": {"furthest_move": "O by 0.71 Å", "move_over_0.5_Å": "2 O and 1 In", "bonds_broken": "1 In–O and 1 Zn–O", "bonds_made": "2 In–O"}, "hydrogen": [{"nearest_O_Å": 1.22, "next_O_Å": 1.24, "between_those_O_Å": 2.41, "nearest_O's_metals": "In at 2.11 Å (5 O), In at 2.20 Å (5 O), In at 2.26 Å (6 O)", "Bader_charge_e": 0.58}], "atoms_within_3.5_Å_of_the_moving_H_xyz": "H 0.00 0.00 0.00; O 1.22 0.08 0.00; O -1.16 0.44 0.03; In 0.51 2.06 0.04; In -1.50 -0.75 1.82; O -0.26 -0.06 -2.56; In 1.59 -0.88 -1.95; In -2.09 -0.70 -1.57; O -1.70 -2.23 0.19; O 0.38 -0.42 2.75; In 2.35 -0.15 1.95; O 1.42 -2.80 -1.13; O 0.08 2.86 -1.81", "imaginary_wavenumber_cm⁻¹": 1046, "over_the_lowest_site_eV": {"r²SCAN": 1.16, "HSE06": 1.26, "DD-PBE0": 1.26, "HISS": 1.41, "HSE06, relaxed": 1.28}, "prefactor_from_r²SCAN's_lowest_site_THz": {"100 °C": 3600.0, "200 °C": 1300.0, "300 °C": 750.0, "400 °C": 520.0}, "share_of_the_network's_resistance_in_r²SCAN": {"100 °C": "12%", "400 °C": "11%"}}, {"step": "the proton moves to another O", "top": "a saddle", "sites": ["In2Zn2", "In3Zn"], "H_moves_Å": 1.24, "film's_change": {"furthest_move": "O by 0.75 Å", "move_over_0.5_Å": "2 O and 1 Zn", "bonds_broken": "1 In–O and 1 Zn–O", "bonds_made": "1 In–O and 2 Zn–O"}, "hydrogen": [{"nearest_O_Å": 1.188, "next_O_Å": 1.26, "between_those_O_Å": 2.43, "nearest_O's_metals": "Zn at 1.97 Å (5 O), Zn at 2.05 Å (4 O), In at 2.27 Å (6 O)", "Bader_charge_e": 0.6}], "atoms_within_3.5_Å_of_the_moving_H_xyz": "H 0.00 0.00 0.00; O -0.94 0.31 0.66; O 1.16 -0.19 -0.47; Zn -0.43 -1.46 1.56; In 1.70 1.05 1.12; Zn -2.10 1.18 -0.68; In 0.72 1.20 -2.23; O 1.19 -0.78 2.38; O 1.15 2.62 -0.64; O -2.17 -0.96 -1.82; O 0.93 -0.86 -2.98; O 0.52 2.53 1.98; O -1.36 1.64 -2.49; O -1.43 -2.88 0.78; In 2.32 -1.73 -1.65; Zn -0.31 3.38 0.47; In -2.58 0.75 2.17", "imaginary_wavenumber_cm⁻¹": 880, "over_the_lowest_site_eV": {"r²SCAN": 1.17, "HSE06": 1.24, "DD-PBE0": 1.24, "HISS": 1.36, "HSE06, relaxed": 1.23}, "prefactor_from_r²SCAN's_lowest_site_THz": {"100 °C": 3900.0, "200 °C": 1800.0, "300 °C": 1100.0, "400 °C": 810.0}, "share_of_the_network's_resistance_in_r²SCAN": {"100 °C": "2%", "400 °C": "4%"}, "sets_the_barrier_in": ["r²SCAN", "HSE06, relaxed"]}, {"step": "the proton turns on its O", "top": "a saddle", "sites": ["In3Zn"], "H_moves_Å": 1.43, "film's_change": {"furthest_move": "O by 0.33 Å", "bonds_made": "1 In–O"}, "hydrogen": [{"nearest_O_Å": 0.985, "next_O_Å": 1.75, "between_those_O_Å": 2.67, "nearest_O's_metals": "In at 2.18 Å (6 O), In at 2.20 Å (5 O), In at 2.55 Å (6 O)", "Bader_charge_e": 0.57}], "atoms_within_3.5_Å_of_the_moving_H_xyz": "H 0.00 0.00 0.00; O -0.22 -0.52 0.81; O 0.76 0.23 -1.56; In 2.17 0.04 0.11; In -2.22 -0.67 -0.05; O 1.41 1.91 0.87; In -0.39 1.90 -1.87; Zn -0.49 2.52 1.34; O -2.30 0.85 -1.78; In -0.35 -0.34 3.00; O -2.85 1.11 0.82; O -2.23 -2.07 -1.68; O -0.84 3.36 -0.40", "imaginary_wavenumber_cm⁻¹": 293, "over_the_lowest_site_eV": {"r²SCAN": 1.16, "HSE06": 1.26, "DD-PBE0": 1.25, "HISS": 1.38, "HSE06, relaxed": 1.2}, "prefactor_from_r²SCAN's_lowest_site_THz": {"100 °C": 350.0, "200 °C": 310.0, "300 °C": 290.0, "400 °C": 280.0}, "share_of_the_network's_resistance_in_r²SCAN": {"100 °C": "0%", "400 °C": "0%"}, "sets_the_barrier_in": ["HSE06", "DD-PBE0", "HISS"]}], "long-range_barrier_eV": {"r²SCAN": 1.17, "HSE06": 1.25, "DD-PBE0": 1.25, "HISS": 1.38, "HSE06, relaxed": 1.23}, "its_range_across_methods": {"eV": 0.21, "percent_of_their_mean": 16}, "that_barrier_plus_the_lowest_site's_formation_energy_eV": {"r²SCAN": -0.48, "HSE06": -0.35, "DD-PBE0": -0.07, "HISS": -0.01, "HSE06, relaxed": -0.34}, "level_(+1/−1)_between_the_lowest_forms,_with_H⁻_alone_at_−1,_from_the_conduction_edge_eV": {"r²SCAN": 1.37, "HSE06": 1.3, "DD-PBE0": 1.01, "HISS": 0.98, "HSE06, relaxed": 1.26}, "methods_agree_on_that_one's_sign": true, "note_on_it": "In r²SCAN it rests on a shallow trap, whose electrons the band may take in a larger cell.", "diffusivity": {"100 °C": {"log10_of_D_in_cm²/s": {"r²SCAN": -16.9, "HSE06": -16.7, "DD-PBE0": -16.7, "HISS": -18.6, "HSE06, relaxed": -16.7}, "range_in_decades": 2.0, "log10_of_D_at_the_edge": "the same", "proton's_over_deuteron's_in_r²SCAN": 2.2}, "200 °C": {"log10_of_D_in_cm²/s": {"r²SCAN": -13.7, "HSE06": -13.5, "DD-PBE0": -13.6, "HISS": -14.9, "HSE06, relaxed": -13.5}, "range_in_decades": 1.4, "log10_of_D_at_the_edge": "the same", "proton's_over_deuteron's_in_r²SCAN": 1.8}, "300 °C": {"log10_of_D_in_cm²/s": {"r²SCAN": -11.7, "HSE06": -11.5, "DD-PBE0": -11.5, "HISS": -12.5, "HSE06, relaxed": -11.5}, "range_in_decades": 1.0, "log10_of_D_at_the_edge": "the same", "proton's_over_deuteron's_in_r²SCAN": 1.6}, "400 °C": {"log10_of_D_in_cm²/s": {"r²SCAN": -10.2, "HSE06": -10.1, "DD-PBE0": -10.1, "HISS": -10.7, "HSE06, relaxed": -10.1}, "range_in_decades": 0.7, "log10_of_D_at_the_edge": "the same", "proton's_over_deuteron's_in_r²SCAN": 1.5}}, "Arrhenius_fit_of_D": {"activation_energy_eV": {"r²SCAN": 1.1, "HSE06": 1.1, "DD-PBE0": 1.1, "HISS": 1.31, "HSE06, relaxed": 1.09}, "log10_of_D0_in_cm²/s": {"r²SCAN": -2.0, "HSE06": -1.8, "DD-PBE0": -1.9, "HISS": -0.9, "HSE06, relaxed": -1.9}}, "notes": ["The defect was undone at 90 minima of charge +1, and the film gained under 0.05 eV at each.", "At 540 eV, 1 of the search's low minima became the same structure as another, which is counted once.", "At 3 of the converged sites and tops the run in relaxed HSE06 failed or moved away, so the HSE06 single point stands in, plus the others' mean change on relaxing."], "run_times": ["rough r²SCAN relaxations of a search, in our DFT code, 10 runs (174 atoms): 28 to 116 s each on 8 vCPUs (AMD EPYC, Intel Xeon).", "rough r²SCAN searches for saddles, from guesses or nudged elastic bands, with their descents, in our DFT code, 150 runs (175 atoms): 23 to 154 s each on one H200.", "rough r²SCAN relaxations of a search, in our DFT code, 86 runs (174 atoms): 7 to 22 s each on one H200.", "rough r²SCAN searches for saddles, from guesses or nudged elastic bands, with their descents, in our DFT code, 29 runs (175 atoms): 66 to 1,992 s each on 8 vCPUs (AMD EPYC, Intel Xeon).", "r²SCAN relaxation and single point, in our DFT code, 7 runs (175 atoms): 13 to 20 s each on one H200.", "single points in HSE06, DD-PBE0, HISS, with the search for lower states, in our DFT code, 17 runs (175 atoms): 38 to 57 s each on one H200.", "HSE06 relaxation and single point, in our DFT code, 7 runs (175 atoms): 22 to 38 s each on one H200.", "the whole cell's rough r²SCAN force constants, by finite differences, in our DFT code, 17 runs (175 atoms): 120 to 184 s each on one H200.", "r²SCAN saddle search and single point, in our DFT code, 10 runs (175 atoms): 13 to 19 s each on one H200.", "HSE06 saddle search and single point, in our DFT code, 8 runs (175 atoms): 30 to 39 s each on one H200.", "the molecule H₂ in each method, in our DFT code (2 atoms): 63 s on one H200.", "r²SCAN saddle search and single point, in our DFT code, 11 runs (175 atoms): 208 to 516 s each on 8 vCPUs (AMD EPYC, Intel Xeon).", "single points in HSE06, DD-PBE0, HISS, with the search for lower states, in our DFT code, 12 runs (175 atoms): 42 to 59 s each on one H100.", "HSE06 saddle search and single point, in our DFT code, 10 runs (175 atoms): 32 to 62 s each on one H100.", "the whole cell's rough r²SCAN force constants, by finite differences, in our DFT code, 11 runs (175 atoms): 151 to 182 s each on one H100.", "r²SCAN relaxation and single point, in our DFT code (175 atoms): 173 s on 8 vCPUs (AMD EPYC).", "HSE06 relaxation and single point, in our DFT code (175 atoms): 32 s on one H100."]}